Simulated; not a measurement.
{"formula": "Eu2ZnNiO6", "space_group": "P2_1/c", "property": "band gap", "method": {"name": "HSE06, without phonons or spin–orbit coupling", "program": "dft", "known_error": "We have no test on trivalent europium, whose empty 4f level may set the gap, and in our tests on three chalcogenides of divalent europium, whose gaps start from 4f levels, HSE06 was 1 to 1.5 eV narrower than the measured gap."}, "notes": ["The least direct gap is taken within one spin.", "If this gap lies between the filled and the empty d levels of Ni, HSE06 may overstate it, since in pyrite it sets such levels over 1 eV farther apart than GW does (Zhang and Jiang, 2021, Front. Chem. 9, 747972).", "HSE06 with spin–orbit coupling isn't set up here for magnets.", "Spin–orbit coupling, which is left out, splits a partly filled f shell, and may change this gap markedly.", "Coordinates of k are in the reciprocal axes of the conventional cell.", "The remaining notes are on the crystal's structure and ground state.", "r²SCAN puts Eu's filled 4f levels too high, which narrows the gap of a compound of divalent Eu or closes it, and its volume can be 5% too small. It also binds trivalent Eu too weakly, by about 0.6 eV for each Eu atom beyond its usual error, in our test against measurement.", "r²SCAN+U can choose the wrong magnetic order, or give one to a crystal that really has none."], "caution": "The crystal's structure or ground state is in some doubt; see the notes after the results.", "structure": {"cell": {"a": 5.352, "b": 5.411, "c": 9.292, "beta": 125.06}, "sites": [["Eu", "4e", 0.2447, 0.045, 0.75], ["Zn", "2a", 0, 0, 0], ["Ni", "2d", 0.5, 0, 0.5], ["O", "4e", 0.172, 0.1887, 0.4612], ["O", "4e", 0.2751, 0.7098, 0.4619], ["O", "4e", 0.3372, 0.016, 0.26]], "relaxed_in": "r²SCAN+U (U = 2.4 eV on Ni)", "starting_structure": "a guess, made by putting other elements into a known structure and scaling its cell"}, "values": {"band_gap_eV": 2.4, "gap_type": "indirect", "valence_top_at": "zone-boundary point k = (0.5, 0, 0)", "conduction_bottom_at": "zone-boundary point k = (0.5, 0.5, −0.5)", "least_direct_gap_eV": 2.77, "least_direct_gap_at": "zone-boundary point k = (0.5, 0, 0)", "band_gap_with_spin_orbit_eV": null, "sizes_of_the_largest_moments_within_atomic_spheres_μB": {"Eu": 5.9}}, "ground_state": {"method": "r²SCAN+U", "program": "dft", "energy_above_hull_meV_per_atom": 27, "band_gap_eV": 0.43, "magnetic_order": "ferromagnetic", "kind_of_order_is_decided_in_this_method": false}, "notes_on_the_results": {"notes": ["Both edges belong to the majority spin.", "The remaining notes are on the crystal's structure and ground state.", "The crystal's relaxation began in space group R-3 with 10 atoms in the primitive cell, and didn't keep that symmetry.", "Its Eu has a moment of about 6 μB, which marks it as trivalent, or nearly so. The real trivalent ion has no moment in its ground state, since its orbital moment, which is left out here, cancels its spin. r²SCAN+U also puts its one empty majority-spin 4f level at or just above the Fermi level, which closes any real gap or makes it far too narrow."]}, "run_times": {"this_property": ["HSE06 single point with band energies (20 atoms, 36 k-points, bands at 8 k-points, spin-polarised): 83 s on 16 vCPUs (Intel Xeon)."]}}